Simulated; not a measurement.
{"formula": "Hf2TiNbC4", "space_group": "P2/m", "property": "Bader charges", "method": {"name": "r²SCAN, with Bader's analysis of the density", "program": "our DFT code", "known_error": "In our tests on over 100 crystals, our DFT code's and VASP's mean charges of an element differed by 0.01 e in the median, and by about 0.3 e at most, in perchlorates, where our DFT code's match a calculation with all the electrons."}, "notes": ["A Bader charge is not an oxidation state: in a salt it's usually smaller, and in an alloy it also counts how the atoms share the space.", "Our own script averages the atoms' charges, and gives any maximum of the density on a bond between two like atoms of a non-metal or metalloid to those atoms.", "Electrons between the atoms, as in an electride, count as an atom's unless the density has a maximum there.", "The values leave out spin–orbit coupling."], "values": {"mean_charges_e": {"Hf": 2.03, "Ti": 1.8, "Nb": 1.93, "C": -1.95}, "mean_basin_volumes_Å3": {"Hf": 10.8, "Ti": 8.2, "Nb": 10.8, "C": 13.0}}, "structure": {"cell": {"a": 5.538, "b": 3.2, "c": 5.543, "beta": 109.45}, "sites": [["Hf", "1a", 0, 0, 0], ["Hf", "1e", 0.5, 0.5, 0], ["Ti", "1f", 0, 0.5, 0.5], ["Nb", "1g", 0.5, 0, 0.5], ["C", "2m", 0.2453, 0, 0.7396], ["C", "2n", 0.2514, 0.5, 0.2589]], "relaxed_in": "r²SCAN", "starting_structure": "a calculated one from the Alexandria database"}, "ground_state": {"method": "r²SCAN", "program": "our DFT code", "energy_above_hull_meV_per_atom": 22, "magnetic_order": "none"}, "run_times": {"this_property": ["Our DFT code, r²SCAN single point with Bader charges (8 atoms, 1,008 k-points): 7 s on 16 vCPUs (AMD EPYC)."]}}